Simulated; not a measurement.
{"formula": "NbNi14Sb", "space_group": "P4/mmm", "property": "magnetic moments under pressure", "method": {"name": "r²SCAN, from cells of slightly less and more volume with the shape and atoms relaxed, at 0 K", "program": "dft", "known_error": "In our tests of r²SCAN on three strongly magnetic metals, the net moment's fall with pressure was within 12% of the measured one in two of them, but three times too small in YFe₂, and in 29 crystals whose d ln m/d ln V was 1 or more, another meta-GGA found no magnetic order in half, and typically differed by a factor of two in the rest."}, "notes": ["The values leave out spin–orbit coupling.", "The remaining notes are on the crystal's structure and ground state.", "r²SCAN can give a metal moments that are too large, or that the real one lacks, and can choose the wrong order."], "caution": "Some of these results are doubtful; see the notes after them.", "values": {"log_moment_slope_with_log_volume": 1.3, "hydrostatic_bulk_modulus_GPa": 208}, "structure": {"cell": {"a": 5.075, "c": 7.098}, "sites": [["Nb", "1a", 0, 0, 0], ["Ni", "1b", 0, 0, 0.5], ["Ni", "1d", 0.5, 0.5, 0.5], ["Ni", "2e", 0, 0.5, 0.5], ["Ni", "2f", 0, 0.5, 0], ["Ni", "8r", 0.2477, 0.2477, 0.2626], ["Sb", "1c", 0.5, 0.5, 0]], "relaxed_in": "r²SCAN", "starting_structure": "a calculated one from the Alexandria database"}, "ground_state": {"method": "r²SCAN", "program": "dft", "energy_above_hull_meV_per_atom": 60, "magnetic_order": "antiferromagnetic", "kind_of_order_is_decided_in_this_method": false}, "notes_on_the_results": {"notes": ["Those differ slightly, which adds to the error of any difference between the runs, and can by itself fail a check.", "With 2% less and more volume (steps of 0.02 in ln V), and the shape and atoms relaxed, in the same magnetic order, the pressure changes by +4.37 and −3.97 GPa, which is a bulk modulus of 208 GPa. Each 1% of volume changes a by 0.33% and c by 0.35%.", "The integral of the spin density's size, which is 0.51 μB per atom, changes by −2.66% when squeezed and by +2.54% when stretched, so d ln m/d ln V is 1.30.", "Its elastic constants didn't settle whether the structure is mechanically stable, and these results are for it with its symmetry kept.", "The remaining notes are on the crystal's structure and ground state.", "The magnetic order is undecided, since the lowest states are too close to rank with confidence."]}, "run_times": {"this_property": ["r²SCAN relaxation in a fixed cell, 6 runs (32 atoms, 256 k-points, spin-polarised): from 71 s to 3.6 min (both of those: 1 step) on 16 vCPUs, summing to 15 min.", "r²SCAN relaxation in a fixed cell (32 atoms, 256 k-points, spin-polarised, 3 steps): 3.3 min on 16 vCPUs (AMD EPYC).", "Together these used 4.8 vCPU-hours."]}}